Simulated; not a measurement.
{"formula": "EuIr3Ge7", "space_group": "R-3c", "property": "plasma frequency and Fermi velocity", "method": {"name": "r²SCAN", "program": "The DFT code and BoltzTraP2 26.3.1", "known_error": "In our tests on 28 metals, its plasma frequencies missed the measured ones by 13% in the median and were mostly too high, most of all in the magnets Fe and FeSn, at 1.7 and 2.6 times the measured."}, "notes": ["BoltzTraP2 interpolated the bands from 825 irreducible k-points. The sums over the Fermi surface are at 300 K, without spin–orbit coupling. The plasma frequency is Drude's, unscreened. All electrons are taken to have one mean free path λ, which isn't calculated. Correlations that make electrons heavier are left out.", "These are the figures of the magnetic order that is given, and can change much with that order.", "The remaining notes are on the crystal's structure and ground state.", "r²SCAN puts Eu's filled 4f levels too high, which narrows the gap of a compound of divalent Eu or closes it, and its volume can be 5% too small. It also binds trivalent Eu too weakly, by about 0.6 eV for each Eu atom beyond its usual error, in our test against measurement.", "r²SCAN can choose the wrong magnetic order in a metal."], "structure": {"cell": {"a": 7.914, "c": 20.798}, "sites": [["Eu", "6b", 0, 0, 0], ["Ir", "18e", 0.3168, 0, 0.25], ["Ge", "6a", 0, 0, 0.25], ["Ge", "36f", 0.014, 0.2082, 0.1361]], "relaxed_in": "r²SCAN", "starting_structure": "a calculated one from the Materials Project"}, "values": {"plasma_frequency_eV": 1.81, "rms_fermi_velocity_1e5_m_per_s": 2.42, "resistivity_times_mean_free_path_1e-16_ohm_m2": 54.0, "lowest_plasma_frequency_eV": 1.77, "highest_plasma_frequency_eV": 1.83, "resistivity_times_mean_free_path_along_best_axis_1e-16_ohm_m2": 46.1, "resistivity_times_mean_free_path_along_worst_axis_1e-16_ohm_m2": 82.1}, "ground_state": {"method": "r²SCAN", "program": "dft", "energy_above_hull_meV_per_atom": 0, "magnetic_order": "antiferromagnetic"}, "notes_on_the_results": {"notes": ["The plasma frequency is 1.83 eV in the ab plane and 1.77 along c, with a root mean square of 1.81. On their own k-mesh, these sums have 0.37 states per eV and atom at the Fermi level.", "The resistivity times λ is 46.1 × 10⁻¹⁶ Ω m² in the ab plane and 82.1 along c, with a harmonic mean of 54.0."]}, "run_times": {"this_property": ["r²SCAN single point with band energies, 8 runs (22 atoms, 320 k-points, spin-polarised): from 58 s (bands at 40 k-points) to 3.0 min (bands at 320 k-points) on 16 vCPUs (AMD EPYC), summing to 19 min.", "BoltzTraP2, band interpolation and Boltzmann transport, 4 runs (22 atoms, 16 bands): from 6 s (40 irreducible k-points) to 12 s (825 irreducible k-points) on 4 vCPUs (Intel Xeon), summing to 35 s.", "Together these used 5.1 vCPU-hours."]}}